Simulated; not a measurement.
{"formula": "K2Co(SeO3)2", "space_group": "C2/m", "property": "dielectric response", "method": {"name": "r²SCAN+U (U = 2.3 eV on Co) finite displacements for the vibrations and the Born charges, by forces and Berry phases, and HSE06 perturbation theory for the electronic permittivity, at 0 K, in its magnetic order and averaged over that order's domains", "program": "dft", "known_error": "In our tests of this method on magnetic insulators in which HSE06 gave a value, most of them with a U, the electronic permittivity was typically 5% from the measured one (12 crystals, whose mean errors reached 10%), and the static one typically 7% (15, many measured at room temperature, whose mean errors reached 21%)."}, "notes": ["Perturbation theory here doesn't take r²SCAN with spin, so the electronic permittivity is HSE06's, on the same structure.", "The indices and the reflectance, at normal incidence, hold well below the gap and above the vibrations, and the polarisability is by Clausius and Mossotti's relation. A single permittivity is a mean over directions, and the single index and the reflectance follow from the mean electronic permittivity. The principal indices are listed lowest first, and the birefringence is their spread.", "Tensors have x along a and y in the plane of a and b, and a Born tensor is that of the atom at its site's listed position, with a row for each direction of the field. An element's sites are numbered in the structure's order.", "The listed frequencies are harmonic, at Γ and transverse, with each degenerate set given once. Stability away from Γ wasn't calculated.", "The remaining notes are on the crystal's structure and ground state.", "In our tests on oxides, the gap in r²SCAN with a U missed measured ones by 0.5 eV on average, and was about as often too wide as too narrow.", "r²SCAN+U can choose the wrong magnetic order, or give one to a crystal that really has none."], "structure": {"cell": {"a": 9.587, "b": 5.515, "c": 6.942, "beta": 117.13}, "sites": [["K", "4i", 0.1939, 0, 0.5824], ["Co", "2a", 0, 0, 0], ["Se", "4i", 0.3696, 0, 0.107], ["O", "4i", 0.2496, 0, 0.2266], ["O", "8j", 0.0104, 0.2579, 0.7785]], "relaxed_in": "r²SCAN+U (U = 2.3 eV on Co)", "starting_structure": "a calculated one from the Materials Project"}, "values": {"static_permittivity": 8.37, "electronic_permittivity": 3.03, "ionic_permittivity": 5.34, "refractive_index": 1.74, "principal_refractive_indices": [1.605, 1.801, 1.81], "birefringence": 0.204, "reflectance_below_the_gap": 0.073, "electronic_polarisability_Å3_per_formula_unit": 15.7, "static_permittivity_tensor": [[10.5, 0, -0.11], [0, 9.96, 0], [-0.11, 0, 4.62]], "electronic_permittivity_tensor": [[3.24, 0, -0.02], [0, 3.27, 0], [-0.02, 0, 2.58]], "born_charges_e": [{"site": "K", "mean": 1.27, "tensor": [[1.19, 0, -0.01], [0, 1.19, 0], [0, 0, 1.44]]}, {"site": "Co", "mean": 2.34, "tensor": [[2.73, 0, -0.11], [0, 2.8, 0], [-0.07, 0, 1.5]]}, {"site": "Se", "mean": 2.41, "tensor": [[3.06, 0, -0.03], [0, 3.06, 0], [-0.04, 0, 1.1]]}, {"site": "O1", "mean": -1.6, "tensor": [[-2.62, 0, 0.56], [0, -1.08, 0], [0.08, 0, -1.12]]}, {"site": "O2", "mean": -1.62, "tensor": [[-1.5, -0.66, -0.23], [-0.67, -2.28, -0.42], [0, -0.02, -1.09]]}], "infrared_active_frequencies_cm-1": [92, 93, 121, 181, 190, 204, 208, 223, 243, 372, 378, 483, 718, 728, 810], "permittivity_that_each_adds": [1.0, 0.97, 0.01, 0.48, 0.32, 0.16, 0.15, 0.72, 0.81, 0.01, 0.0, 0.14, 0.28, 0.26, 0.02], "other_optical_frequencies_cm-1": [70, 111, 113, 129, 131, 131, 163, 177, 191, 350, 350, 505, 705, 721, 815], "highest_polar_longitudinal_frequency_cm-1": 825}, "ground_state": {"method": "r²SCAN+U", "program": "dft", "energy_above_hull_meV_per_atom": 0, "magnetic_order": "antiferromagnetic"}, "notes_on_the_results": {"notes": ["Of the 5.34 that the ions add to the mean permittivity, 1.00 comes from the vibration at 92 cm⁻¹ (kinetic energy 79% K), 0.97 from that at 93 cm⁻¹ (79% K) and 0.81 from that at 243 cm⁻¹ (76% O and 20% Co). The polar vibrations' mean frequency, weighted by what each adds and taken over inverse squares, is 135 cm⁻¹.", "The lowest optical vibration's kinetic energy is 100% O, and the highest one's 90% O.", "The structure's symmetry forbids piezoelectricity.", "For comparison, the crystal was relaxed again and calculated wholly in PBEsol, with a U of 3.32 eV on Co. Its volume there is 0.9% smaller. Its gap on the k-mesh is then 3.02 eV. That gives a mean electronic permittivity of 3.44 and a static one of 9.77, with the lowest vibration at 38 cm⁻¹. That relaxation, and any run in PBEsol with phonons or Berry phases, count in this record's times, but not in its values.", "The remaining notes are on the crystal's structure and ground state.", "The crystal's structure is within 0.1 Å of space group R-3m."]}, "run_times": {"this_property": ["r²SCAN+U finite-difference Γ-point phonons with their ground state (22 atoms, 32 k-points, spin-polarised): 2.1 h on 16 vCPUs (Intel Xeon).", "r²SCAN+U single point with Berry-phase polarisation, 34 runs (22 atoms, 48 k-points, spin-polarised): 10 to 72 s each on 16 vCPUs, summing to 26 min.", "HSE06 single point (22 atoms, 8 k-points, spin-polarised): 17 min on 16 vCPUs (Intel Xeon).", "HSE06 DFPT permittivity and Born charges with their ground state (22 atoms, 8 k-points, further k-points of its own for the field's response, spin-polarised): 9.7 min on 16 vCPUs (Intel Xeon).", "PBEsol+U single point, 4 runs (22 atoms, spin-polarised): from 5 s (18 k-points, light settings) to 26 s (32 k-points) on 4 vCPUs, summing to 61 s.", "PBEsol+U search for the lowest filling of the orbitals, 2 runs (22 atoms, 8 k-points, spin-polarised, light settings): 8 to 25 s each on 4 vCPUs (AMD EPYC).", "PBEsol+U relaxation, 2 runs (22 atoms, spin-polarised): 24 s (32 k-points, 7 steps) and 39 s (144 k-points, 2 steps) on 16 vCPUs (Intel Xeon).", "PBEsol+U single point with band energies, 2 runs (22 atoms, 144 k-points, spin-polarised): 24 s (bands at 14 k-points) and 46 s (bands at 113 k-points) on 16 vCPUs (Intel Xeon).", "PBEsol+U DFPT Γ-point phonons, permittivity and Born charges with their ground state (22 atoms, 36 k-points, 4×4×4 k-mesh for the field's response in a reduced basis, spin-polarised): 88 min on 16 vCPUs (Intel Xeon).", "Together these used 72 vCPU-hours."]}}